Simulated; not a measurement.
{"formula": "Rb2Ag2PdCl6", "space_group": "C2/m", "property": "Bader charges", "method": {"name": "r²SCAN+rVV10, with Bader's analysis of the density", "program": "our DFT code", "known_error": "In our tests on over 100 crystals, our DFT code's and VASP's mean charges of an element differed by 0.01 e in the median, and by about 0.3 e at most, in perchlorates, where our DFT code's match a calculation with all the electrons."}, "notes": ["Sites are numbered by element in the order of the structure's list, and are given only where an element's atoms differ by 0.05 e or more.", "A Bader charge is not an oxidation state: in a salt it's usually smaller, and in an alloy it also counts how the atoms share the space.", "Our own script averages the atoms' charges, and gives any maximum of the density on a bond between two like atoms of a non-metal or metalloid to those atoms.", "The remaining notes are on the crystal's structure and ground state.", "r²SCAN+rVV10 puts Cu's and Ag's filled d levels too high, so such a compound's gap is typically 1 to 2 eV too narrow, and can close."], "structure": {"cell": {"a": 15.411, "b": 6.901, "c": 5.478, "beta": 97.57}, "sites": [["Rb", "4i", 0.1968, 0, 0.726], ["Ag", "4i", 0.4612, 0, 0.2425], ["Pd", "2a", 0, 0, 0], ["Cl", "4i", 0.3045, 0, 0.2655], ["Cl", "8j", 0.0795, 0.2327, 0.235]], "relaxed_in": "r²SCAN+rVV10", "starting_structure": "a calculated one from the Alexandria database"}, "values": {"mean_charges_e": {"Rb": 0.87, "Ag": 0.55, "Pd": 0.62, "Cl": -0.57}, "charges_of_unlike_sites_e": {"Cl1": -0.71, "Cl2": -0.51}, "mean_basin_volumes_Å3": {"Rb": 27.9, "Ag": 19.7, "Pd": 20.2, "Cl": 28.9}}, "ground_state": {"method": "r²SCAN+rVV10", "program": "our DFT code", "energy_above_hull_meV_per_atom": 30, "magnetic_order": "none"}, "run_times": {"this_property": ["Our DFT code, r²SCAN+rVV10 single point with Bader charges (11 atoms, 147 k-points): 12 s on 16 vCPUs (Intel Xeon)."]}}